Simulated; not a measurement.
{"formula": "SrFe2Ga9", "space_group": "P6/mmm", "property": "orbital make-up of the electronic states", "method": {"name": "r²SCAN, with Löwdin's projections of the states", "program": "our DFT code", "known_error": "In our tests on 61 crystals, our DFT code and VASP agreed within 0.05 eV on a centre and 1 point on a share nine times in ten, but another choice of orbitals often changes a share by 10 to 60% of itself, and typically moves a centre by 0.1 eV, or by 0.3 for an early metal's d and 0.7 for a metal's p."}, "notes": ["Our DFT code projects the states on free atoms' orbitals, made orthogonal by Löwdin's method, and our own script averages over energy, so counts and shares are approximate.", "A shell's centre is the mean energy of the middle 80% of its filled states, over all its element's atoms, and its marks are the means around their 10% and 90% points. Its count includes its share of the bonds, so a formally empty shell has one too.", "Energies are from the Fermi level, and states are counted down to −12 eV, or −17 for Ga 4s and Ga 4p. A shell may have gaps between its marks, so its centre is a mean and needn't be a level. Weight in a distant band can pull a mark far out, and the centre too.", "Densities of states are of both spins, and are converged to about 5%, except beside narrow peaks and in dips. Those at the Fermi level are averaged over about 0.1 eV, so beside a steep edge they take in its tail.", "The rest of the states lies in shells that aren't named, such as most elements' outer s, or in no orbital, as between the atoms. Most metals' empty p shells aren't projected on, so their neighbours' counts and shares take in part of that weight.", "The empty d shell of Sr is projected on for the shares, and not for the counts.", "The d shell of Sr is wide enough to take in part of the neighbours' states, so its weight at the Fermi level can be too high.", "The remaining notes are on the crystal's structure and ground state.", "r²SCAN puts the magnetic metals Cr, Fe and Co too low in energy beside many of their compounds, so one that has been made can seem unstable, most of all where that element is among its competing phases.", "r²SCAN can give a metal moments that are too large, or that the real one lacks, and can choose the wrong order."], "structure": {"cell": {"a": 7.976, "c": 3.759}, "sites": [["Sr", "1a", 0, 0, 0], ["Fe", "2c", "1/3", "2/3", 0], ["Ga", "3f", 0.5, 0, 0], ["Ga", "6m", 0.2062, 0.4124, 0.5]], "relaxed_in": "r²SCAN", "starting_structure": "a calculated one from the Alexandria database"}, "values": {"filled_shells": {"Fe 3d": {"electrons_per_atom": 7.0, "centre_eV": -2.02, "lower_mark_eV": -3.9, "upper_mark_eV": -0.6}, "Ga 4s": {"electrons_per_atom": 1.1, "centre_eV": -6.28, "lower_mark_eV": -10.1, "upper_mark_eV": -2.5}, "Ga 4p": {"electrons_per_atom": 2.1, "centre_eV": -3.74, "lower_mark_eV": -8.8, "upper_mark_eV": -0.8}}, "states_at_the_fermi_level_per_eV_per_atom": 0.13, "mean_states_per_eV_per_atom_in_ranges_from_the_fermi_level": {"−1.5 to 0 eV": 0.53, "−0.3 to 0 eV": 0.31, "0 to 0.3 eV": 0.1, "0 to 1.5 eV": 0.36}, "shares_at_the_fermi_level_percent": {"Fe 3d": 43, "Ga 4p": 42, "Ga 4s": 9, "Sr 4d": 4, "the rest": 3}, "states_at_the_fermi_level_per_eV_per_atom_of_its_element": {"Sr 4d": 0.054, "Fe 3d": 0.32, "Ga 4s": 0.014, "Ga 4p": 0.07}}, "ground_state": {"method": "r²SCAN", "program": "our DFT code", "energy_above_hull_meV_per_atom": 53, "magnetic_order": "antiferromagnetic"}, "notes_on_the_results": {"notes": ["Within 1.5 eV of the Fermi level the density of states, per eV and atom and averaged over about 0.1 eV, is highest (0.87) at −1.40 eV. Within 1.5 eV of the Fermi level it is lowest (0.098) at +0.15 eV."]}, "run_times": {"this_property": ["Our DFT code, r²SCAN single point with density of states, 2 runs (12 atoms, 250 k-points, 1,800-point k-mesh for the density of states, spin-polarised): 87 to 93 s each on 16 vCPUs (AMD EPYC).", "Of these, the runs added for the analysis of the shells (methods run: r²SCAN) used 23 vCPU-minutes.", "Of these, the runs added for the analysis of the Fermi level (methods run: r²SCAN) used 25 vCPU-minutes.", "A calculation may also rest on runs that weren't added for it."]}}